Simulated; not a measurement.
{"formula": "MgPt7Bi2P2", "space_group": "I4/mmm", "property": "relaxed structure and formation energy", "method": {"name": "r²SCAN", "program": "dft", "known_error": "On compounds other than oxides and halides in our tests, it missed measured formation enthalpies by 0.06 eV per atom and volumes by 1.6% on average. Its competing phases and elements may have used any of our builds. Put on one zero, their energies agreed within 0.13 meV per atom in nine of ten, but about one magnetic run in fifty ended in another state."}, "notes": ["A learned potential took the relaxation's first steps, and DFT finished it. No distortion of lower symmetry was looked for, except any that an order of spins or orbitals brings, so the crystal may be unstable against one.", "The values with spin–orbit coupling rest on a further run, with no atom moved. All the others leave it out. In our tests on four compounds of Pb, formation energies lay 0.12 eV per atom below measured enthalpies on average without the coupling, and 0.03 below with it.", "The hull is built from a list of measured and predicted phases of these elements, in the same method. Most of those were relaxed by a learned potential and then loosely by DFT, which in a few left the potential's cell as it was.", "In our tests the cohesive energies of 22 transition metals missed by 0.4 eV per atom on average, and a compound carries its elements' errors in proportion.", "Without spin–orbit coupling, which lowers free atoms of Tl, Pb, Bi and Po, the cohesive energy is too high.", "The states at the Fermi level are averaged over about 0.1 eV.", "A label such as Pt1 counts that element's sites, in the structure's order.", "Our list of phases has no other structure of this formula, so none was compared."], "values": {"formation_energy_eV_per_atom": -0.558, "energy_above_hull_meV_per_atom": 0, "cohesive_energy_eV_per_atom": 4.96, "band_gap_eV": 0.0, "states_at_fermi_level_per_eV_per_atom": 0.45, "unenhanced_sommerfeld_coefficient_mJ_per_K2_per_mol_of_atoms": 1.06, "density_g_per_cm3": 13.74, "volume_Å3_per_atom": 18.83, "magnetic_order": "none", "formation_energy_with_spin_orbit_eV_per_atom": -0.504, "band_gap_with_spin_orbit_eV": 0.0, "states_at_fermi_level_with_spin_orbit_per_eV_per_atom": 0.48, "dimensions_of_bonding": 3, "is_polar": false, "nearest_neighbours_Å": {"Pt–P": 2.29, "Mg–Pt": 2.79, "Pt–Bi": 2.83}, "neighbours": {"Mg": "12 Pt (4 at 2.79 and 8 at 2.84 Å) [cuboctahedron]", "Pt1": "4 Mg at 2.79 Å and 8 Pt at 2.84 Å [cuboctahedron]", "Pt2": "1 P at 2.29 Å and 5 Bi (4 at 2.83 and 1 at 2.85 Å)", "Pt3": "2 P at 2.34 Å (115° apart), 6 Pt (4 at 2.79 and 2 at 2.84 Å) and 2 Mg at 2.84 Å", "Bi": "5 Pt (4 at 2.83 and 1 at 2.85 Å) [square pyramid]", "P": "5 Pt (1 at 2.29 and 4 at 2.34 Å)"}, "shortest_distances_of_other_pairs_Å": {"Bi–Bi": 3.65, "Mg–Mg": 3.94}, "lowest_mixture_of_other_formulas": [{"formula": "MgPt5P", "space_group": "P4/mmm", "share_of_atoms": 0.583, "formation_energy_eV_per_atom": -0.643, "structure_is_from": "the Materials Project"}, {"formula": "PtBi", "space_group": "P6_3/mmc", "share_of_atoms": 0.167, "formation_energy_eV_per_atom": -0.277, "structure_is_from": "the Materials Project"}, {"formula": "PtBi2", "space_group": "Pbca", "share_of_atoms": 0.125, "formation_energy_eV_per_atom": -0.276, "structure_is_from": "the Materials Project"}, {"formula": "PtP2", "space_group": "Pa-3", "share_of_atoms": 0.125, "formation_energy_eV_per_atom": -0.794, "structure_is_from": "the Materials Project"}], "energy_above_that_mixture_meV_per_atom": -3}, "structure": {"cell": {"a": 3.941, "c": 29.093}, "sites": [["Mg", "2a", 0, 0, 0], ["Pt", "2b", 0, 0, 0.5], ["Pt", "4e", 0, 0, 0.3074], ["Pt", "8g", 0, 0.5, 0.0703], ["Bi", "4e", 0, 0, 0.2094], ["P", "4e", 0, 0, 0.3862]], "relaxed_in": "r²SCAN", "before_relaxation": {"source": "a calculated one from the Alexandria database", "space_group": "I4/mmm", "cell": {"a": 3.976, "c": 29.308}, "sites": [["Mg", "2a", 0, 0, 0], ["Pt", "2b", 0, 0, 0.5], ["Pt", "4e", 0, 0, 0.3077], ["Pt", "8g", 0, 0.5, 0.0703], ["Bi", "4e", 0, 0, 0.2096], ["P", "4e", 0, 0, 0.3864]]}}, "notes_on_the_results": {"notes": ["The formation energy is relative to hcp Mg, fcc Pt, rhombohedral Bi and black P (measured enthalpies usually start from red P or else from white P, which lies higher).", "The relaxed crystal is itself among the listed phases, one from Alexandria.", "No lower state came from starting with parallel spins."]}, "run_times": {"relaxation_and_ground_state": ["The learned potential PET-MAD, first guess at the structure, which DFT may not use (12 atoms): 12 s on 4 vCPUs (AMD EPYC).", "r²SCAN single point, 5 runs (12 atoms): from 14 s (243 k-points, light settings) to 25 s (400 k-points) on 4 vCPUs (AMD EPYC), summing to 1.7 min.", "r²SCAN relaxation (12 atoms, 200 k-points, 6 steps): 13 s on 16 vCPUs (AMD EPYC).", "r²SCAN single point with band energies (12 atoms, 200 k-points, bands at 119 k-points): 13 s on 16 vCPUs (AMD EPYC).", "r²SCAN single point with density of states (12 atoms, 81 k-points, 648-point k-mesh for the density of states): 24 s on 4 vCPUs (AMD EPYC).", "r²SCAN+SOC single point with density of states (12 atoms, 81 k-points, 648-point k-mesh for the density of states): 29 s on 16 vCPUs (AMD EPYC).", "Together these used 24 vCPU-minutes."]}}